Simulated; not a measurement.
{"formula": "BaMg3Pt", "space_group": "Pm-3m", "property": "optical response and colour of a metal", "method": {"name": "r²SCAN", "program": "dft", "known_error": "In our tests on 21 metals, its reflectance near 633 nm missed the measured one by 4 percentage points in the median, but by 19 to 28 in copper, TiN and AuAl₂, and in an earlier test by 38 in VN."}, "notes": ["The spectrum is that of independent particles, without local fields or spin–orbit coupling. The free electrons' damping isn't calculated, but taken as 0.1 eV. The transitions between bands are smeared by 0.1 eV, and their lifetimes, which would smooth peaks and dips, are left out.", "A reflectance is a flat surface's at normal incidence, and the colour is that of its mirror reflection in daylight. They and ε are means over polarisations. The film is free-standing and has that mean ε, and the sunlight is AM1.5G. The sphere is far smaller than the wavelength, and a value for a range is a mean over photon energy.", "These are the figures of the magnetic order that is given, and can change much with that order. The plasma energy and colour can be far off if the moments are false.", "The lowest plasmon is taken as the first energy at which ε₁ rises through zero with an ε₂ under 2, or under 5 if that zero is sharp. The strongest peak of energy loss can lie far higher. Over 8 eV ε₁ often grazes zero, so the plasmon can be many eV wide, and another zero could have counted. Its energy hasn't been tested against measurement.", "The remaining notes are on the crystal's structure and ground state.", "r²SCAN can give a metal moments that are too large, or that the real one lacks, and can choose the wrong order."], "values": {"unscreened_plasma_energy_of_free_electrons_eV": 3.39, "lowest_plasmon_eV": 9.6, "interband_onset_eV": null, "reflectance_percent": {"450 nm": 52, "550 nm": 47, "633 nm": 43, "650 nm": 42}, "permittivity_at_633_nm": {"ε1": 7.5, "ε2": 15}, "interband_ε2": {"0.5 eV": 20, "0.75 eV": 16, "1 eV": 7.4, "1.25 eV": 5.8, "1.5 eV": 8.2, "2 eV": 15, "3 eV": 9.6, "5 eV": 3.1}, "colour_CIELAB": {"L*": 74, "a*": -2, "b*": -5, "C*": 5}, "sunlight_absorbed_by_an_opaque_piece_percent": 52, "daylight_through_a_10_nm_film_percent": 28, "absorption_of_a_small_sphere_in_water_um2_per_um3": {"400 to 700 nm": 18, "700 to 1350 nm": 11}, "mean_interband_ε2_from_800_to_2500_nm": 10}, "structure": {"cell": {"a": 5.151}, "sites": [["Ba", "1a", 0, 0, 0], ["Mg", "3c", 0, 0.5, 0.5], ["Pt", "1b", 0.5, 0.5, 0.5]], "relaxed_in": "r²SCAN", "starting_structure": "a calculated one from the Alexandria database"}, "ground_state": {"method": "r²SCAN", "program": "dft", "energy_above_hull_meV_per_atom": 33, "magnetic_order": "ferromagnetic"}, "notes_on_the_results": {"notes": ["The mean ε₁ first rises through zero at 1.22 eV, but with an ε₂ of 6.4 that is too damped to count as a plasmon. The lowest zero that is sharp, or has little loss, is the plasmon at 9.60 eV.", "Up to 8 eV, the mean ε₂ of the transitions between bands has local peaks of 17 at 2.4 eV and 2.3 at 6.9 eV. It is already over 1 at 0.3 eV, the lowest energy that is looked at, so no onset is given. A clear window, in which it stays under 1 just above the plasmon, is looked for only where the plasmon lies under 5 eV.", "Between 0.5 and 5 eV, a small sphere of it in water absorbs with its most prominent peak at 1.15 eV, where its cross-section for each volume is 18 μm² per μm³ and ε is −2.6 + 6.6i. By 5 eV that cross-section has risen further, to 156. The sphere's plasmon needs ε₁ near −3.5 and a small ε₂."]}, "run_times": {"this_property": ["r²SCAN single point with independent-particle optics (5 atoms, 686 k-points, 78 bands, k·p interpolation between the k-points, spin-polarised): 62 s on 4 vCPUs (AMD EPYC)."]}}